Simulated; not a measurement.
{"material": "amorphous SiO₂/largely crystalline HfO₂ with an oxide layer of 75% Y and 25% Sc", "family": "dipole layers between amorphous silica and largely crystalline hafnia", "design": {"dopant": "Y", "codopant": "Sc", "share": 25}, "added_cations_1e14_per_cm2": {"Sc": 1.81, "Y": 5.44}, "method": "Learned potentials made this structure. NEP89 quenched the two films, and PET-MAD relaxed them, and then, with every mass set to 25 u, melted the middle of the stack at 5000 K, held it at 3200 K for 4.5 ps, cooled it to 1400 K in 9 ps and then to 100 K, and relaxed it. r²SCAN at 500 eV (PAW, Γ point, dipole correction) then relaxed it for up to 12 steps, towards 0.12 eV/Å. Atoms tagged 0 stayed where the potentials put them, and those tagged 2 moved as one body. The undoped stacks' and crystalline oxides' values were calculated beforehand in the DFT code, with the same PAW files. A threshold shift is the vacuum step of a blank, which is the same stack with a layer of HfO₂, less this stack's.", "check_against_measurements": "This method missed its check: for six elements, differences between mean shifts were 0.32 V off, where 0.25 was allowed and predicting no change gives 0.44. That supports a large change's direction, and not its size. The other quantities are unchecked. Measured with Sc alone, in other stacks: −0.05 V for a whole film of its oxide, with fixed charge taken out (Adachi et al., ECS Transactions 11(4), 157, 2007). Measured with Y alone, in other stacks: −0.14 V for 0.1 nm of its oxide, and −0.22 V for 0.7 nm (Zheng et al., IEEE Transactions on Electron Devices, 2022).", "limits": "There is no silicon channel, gate metal or fixed charge, and the layer was put at the interface by hand. The potentials have no explicit long-range electrostatics. PET-MAD's energies favour large dipoles more than r²SCAN's do, so it probably exaggerates differences between layers. The slab's free faces can set its gap. The melt's height is fixed by an assumed volume for each oxide, which the added thickness mostly repeats.", "note": "This is one small glass. Its step scatters from glass to glass by 0.6 to 1.2 V, depending on the layer, so only the mean of many is a prediction. A state's shares are as the DFT code divides it among the atoms, and another division would give other shares.", "zero_of_the_shifts": "The blank only adds HfO₂ to HfO₂, which should shift nothing, yet its vacuum step lies 0.26 ± 0.05 V from that of the stack with no layer, for an unknown cause. So the zero of these shifts is unsure by about that much, and those from the blank were mostly more negative than the measured ones.", "threshold_shift_of_all_cells_V": {"mean": -0.371, "standard_error": 0.071, "cells": 128, "mean_from_the_stack_with_no_layer": -0.106}, "r2SCAN": {"vacuum_step_hafnia_less_silica_eV": -2.001, "slab_gap_eV": 2.701, "highest_filled_state_shares": {"O": 0.95, "Si": 0.05, "Hf": 0.0, "Y": 0.0, "Sc": 0.0}, "lowest_empty_state_shares": {"O": 0.39, "Si": 0.0, "Hf": 0.6, "Y": 0.0, "Sc": 0.0}, "threshold_shift_V": 0.711, "largest_force_left_eV_per_angstrom": 0.07, "dopants": {"Sc": {"effective_coordination_number": 3.9, "oxygen_bond_angstrom": 1.982, "share_of_its_oxygens_on_Si": 0.38, "share_of_its_oxygens_on_Hf": 0.5}, "Y": {"effective_coordination_number": 5.35, "oxygen_bond_angstrom": 2.282, "share_of_its_oxygens_on_Si": 0.41, "share_of_its_oxygens_on_Hf": 0.55}}, "Si_O_Si_bridges": 43, "oxygens_on_one_Si": 10, "O_O_bonds": 0}, "structure_from_the_learned_potentials": {"cell_angstrom": [10.5, 10.5, 29.0], "elements": "O O O Si O Si Si Si Si O O O Si O O Si O O Si O Si O O Si O Si O Si O Si O O O O O Si O O Si O Si O O O O O O Si O O O O O O O Si O Si Si Si Si O Si O O O O O Si O O O O Hf O Hf Hf O O O O O O O O O Hf Hf O O O Hf O Hf O O O O Hf O Hf O O O Hf O Hf Hf O O O O Hf Hf Hf O Hf Hf O Hf O O O Hf Hf Hf O O O Hf O Hf O O O O O O O O Hf O O O O O Y O O O Y Sc Y O O O O Sc O Y O Y Y O", "tags": "10100111100101111100001100001000111111010101001000010001111010110101010022122122122221112121112222212211211121221221111211112212122111212111122211111111111111111111", "positions_angstrom": [[2.72, 5.357, 10.122], [8.64, 5.703, 7.576], [2.306, 9.839, 9.187], [5.654, 4.928, 6.766], [6.681, 10.021, 8.876], [6.461, 1.139, 9.148], [10.229, 9.657, 13.932], [3.534, 4.634, 11.29], [1.509, 4.78, 9.223], [6.353, 4.644, 8.213], [8.553, 8.902, 7.458], [10.375, 8.218, 14.656], [1.719, 0.686, 8.557], [7.777, 8.227, 16.409], [7.14, 5.827, 11.682], [10.122, 8.69, 11.055], [5.366, 1.296, 10.451], [0.445, 1.99, 12.244], [2.967, 1.622, 5.988], [2.766, 3.223, 5.677], [8.082, 9.222, 8.955], [2.188, 3.916, 8.046], [7.52, 7.776, 9.623], [1.152, 2.707, 11.009], [8.873, 7.211, 5.429], [7.969, 4.474, 8.423], [9.904, 9.843, 5.417], [2.728, 4.519, 6.631], [0.742, 0.292, 14.629], [0.227, 0.651, 5.958], [0.451, 7.987, 6.798], [4.494, 1.259, 5.495], [9.032, 4.263, 12.651], [9.345, 9.609, 9.937], [8.396, 4.492, 9.964], [2.395, 8.277, 9.509], [1.553, 1.631, 9.875], [5.949, 7.935, 11.795], [8.563, 2.838, 6.035], [3.64, 10.486, 14.376], [8.208, 5.837, 6.005], [7.774, 1.766, 9.72], [2.876, 1.287, 7.582], [3.702, 8.169, 13.199], [8.455, 3.114, 7.649], [5.592, 3.574, 5.901], [2.472, 3.429, 11.835], [9.53, 8.482, 6.244], [0.432, 0.506, 7.574], [6.58, 5.996, 5.958], [1.726, 0.815, 5.296], [0.947, 8.017, 10.339], [4.114, 5.325, 6.892], [0.811, 6.047, 8.585], [7.326, 1.817, 5.62], [7.377, 7.358, 11.175], [4.088, 5.876, 12.184], [3.99, 8.953, 14.607], [4.365, 7.488, 11.893], [1.43, 6.865, 7.333], [5.471, 2.516, 11.497], [1.761, 5.754, 6.182], [7.909, 4.426, 11.493], [0.518, 3.941, 10.18], [8.563, 4.352, 5.349], [6.983, 3.101, 11.911], [5.712, 1.647, 7.733], [3.608, 7.958, 10.537], [5.797, 2.002, 6.162], [8.91, 7.745, 11.725], [2.737, 7.598, 7.963], [9.898, 2.016, 5.654], [8.27, 3.059, 21.891], [9.744, 10.058, 23.275], [4.403, 8.237, 19.735], [9.746, 3.058, 23.275], [1.907, 8.308, 22.172], [7.209, 10.132, 18.192], [0.54, 4.806, 23.643], [3.02, 6.558, 21.888], [6.804, 3.054, 18.069], [5.741, 6.56, 21.694], [8.599, 1.309, 23.704], [3.348, 4.808, 23.702], [8.268, 6.561, 21.892], [7.044, 1.895, 14.525], [5.336, 3.123, 19.561], [3.185, 8.306, 18.096], [0.539, 8.308, 23.646], [9.385, 3.375, 18.49], [5.74, 10.058, 21.694], [5.625, 10.01, 19.538], [6.906, 4.794, 20.001], [0.514, 6.704, 19.492], [0.493, 3.057, 21.687], [5.788, 1.308, 23.651], [3.022, 3.058, 21.887], [8.599, 8.31, 23.704], [4.494, 3.057, 23.278], [5.052, 4.606, 15.502], [7.157, 1.309, 22.179], [3.347, 1.309, 23.701], [4.805, 3.813, 10.783], [4.308, 4.812, 19.896], [7.159, 4.809, 22.178], [9.859, 1.115, 19.496], [5.358, 6.416, 19.628], [0.763, 10.128, 19.554], [0.491, 10.057, 21.688], [5.246, 1.256, 16.357], [0.491, 6.558, 21.689], [8.6, 4.811, 23.703], [8.112, 8.153, 18.347], [7.155, 8.309, 22.181], [1.909, 4.806, 22.172], [4.442, 1.21, 19.4], [5.257, 2.658, 14.938], [3.56, 1.203, 17.534], [9.906, 8.714, 19.031], [4.491, 10.058, 23.278], [8.046, 5.216, 16.134], [4.224, 6.571, 17.589], [1.259, 4.825, 19.814], [7.967, 4.773, 18.131], [1.908, 1.308, 22.172], [9.744, 6.558, 23.275], [1.964, 10.14, 17.903], [5.788, 4.807, 23.648], [6.878, 1.314, 20.096], [4.492, 6.557, 23.278], [5.743, 3.057, 21.694], [8.165, 1.526, 18.516], [6.729, 6.504, 18.095], [1.792, 8.311, 20.003], [3.346, 8.308, 23.7], [6.949, 8.298, 20.034], [0.539, 1.309, 23.643], [1.413, 2.418, 17.579], [1.206, 5.459, 15.402], [1.806, 1.353, 20.095], [0.65, 2.893, 19.425], [3.019, 10.058, 21.888], [8.268, 10.059, 21.891], [5.787, 8.308, 23.653], [8.91, 0.911, 16.751], [8.741, 10.313, 14.004], [8.769, 1.953, 13.173], [9.229, 6.285, 18.743], [3.998, 3.152, 17.946], [0.173, 9.531, 12.344], [6.112, 6.649, 16.009], [0.149, 1.578, 16.154], [9.674, 4.932, 14.684], [4.516, 9.786, 17.764], [3.013, 8.269, 15.772], [5.52, 8.647, 15.074], [1.468, 7.05, 17.747], [1.233, 7.374, 15.766], [3.086, 2.59, 15.331], [7.096, 10.309, 15.726], [9.963, 2.865, 14.874], [2.437, 1.525, 13.562], [3.088, 4.568, 16.619], [4.705, 2.254, 12.936]]}, "structure_after_r2SCAN": {"cell_angstrom": [10.5, 10.5, 29.0], "elements": "O O O Si O Si Si Si Si O O O Si O O Si O O Si O Si O O Si O Si O Si O Si O O O O O Si O O Si O Si O O O O O O Si O O O O O O O Si O Si Si Si Si O Si O O O O O Si O O O O Hf O Hf Hf O O O O O O O O O Hf Hf O O O Hf O Hf O O O O Hf O Hf O O O Hf O Hf Hf O O O O Hf Hf Hf O Hf Hf O Hf O O O Hf Hf Hf O O O Hf O Hf O O O O O O O O Hf O O O O O Y O O O Y Sc Y O O O O Sc O Y O Y Y O", "tags": "10100111100101111100001100001000111111010101001000010001111010110101010022122122122221112121112222212211211121221221111211112212122111212111122211111111111111111111", "positions_angstrom": [[2.797, 5.393, 10.049], [8.64, 5.703, 7.576], [2.302, 9.85, 9.203], [5.654, 4.928, 6.766], [6.681, 10.021, 8.876], [6.462, 1.138, 9.135], [10.456, 9.7, 13.778], [3.67, 4.66, 11.166], [1.544, 4.806, 9.216], [6.353, 4.644, 8.213], [8.553, 8.902, 7.458], [10.623, 8.246, 14.469], [1.719, 0.686, 8.557], [8.054, 8.262, 16.114], [7.258, 5.88, 11.731], [10.186, 8.721, 10.977], [5.363, 1.311, 10.419], [0.617, 2.021, 12.223], [2.967, 1.622, 5.988], [2.766, 3.223, 5.677], [8.082, 9.222, 8.955], [2.188, 3.916, 8.046], [7.572, 7.766, 9.613], [1.265, 2.743, 10.972], [8.873, 7.211, 5.429], [7.969, 4.474, 8.423], [9.904, 9.843, 5.417], [2.728, 4.519, 6.631], [1.004, 0.292, 14.465], [0.227, 0.651, 5.958], [0.451, 7.987, 6.798], [4.494, 1.259, 5.495], [9.203, 4.282, 12.532], [9.369, 9.635, 9.892], [8.448, 4.552, 9.937], [2.418, 8.283, 9.478], [1.578, 1.664, 9.833], [6.012, 7.972, 11.736], [8.563, 2.838, 6.035], [3.928, 10.537, 14.162], [8.208, 5.837, 6.005], [7.753, 1.79, 9.73], [2.876, 1.287, 7.582], [3.76, 8.156, 13.111], [8.455, 3.114, 7.649], [5.592, 3.574, 5.901], [2.634, 3.443, 11.72], [9.53, 8.482, 6.244], [0.432, 0.506, 7.574], [6.58, 5.996, 5.958], [1.726, 0.815, 5.296], [0.97, 7.978, 10.27], [4.114, 5.325, 6.892], [0.811, 6.047, 8.585], [7.326, 1.817, 5.62], [7.456, 7.398, 11.173], [4.203, 5.889, 12.083], [4.238, 9.007, 14.425], [4.439, 7.503, 11.802], [1.43, 6.865, 7.333], [5.605, 2.576, 11.385], [1.761, 5.754, 6.182], [8.011, 4.482, 11.467], [0.581, 3.99, 10.216], [8.563, 4.352, 5.349], [7.087, 3.174, 11.867], [5.712, 1.647, 7.733], [3.66, 7.982, 10.472], [5.797, 2.002, 6.162], [8.976, 7.824, 11.713], [2.737, 7.598, 7.963], [9.898, 2.016, 5.654], [8.626, 3.102, 21.57], [10.099, 10.101, 22.955], [4.729, 8.281, 19.471], [10.101, 3.101, 22.955], [2.262, 8.351, 21.852], [7.5, 10.163, 17.891], [0.895, 4.849, 23.322], [3.375, 6.601, 21.567], [7.113, 3.089, 17.742], [6.096, 6.603, 21.373], [8.954, 1.352, 23.383], [3.703, 4.851, 23.381], [8.624, 6.604, 21.571], [7.259, 1.914, 14.357], [5.668, 3.16, 19.258], [3.477, 8.349, 17.842], [0.894, 8.352, 23.326], [9.703, 3.406, 18.15], [6.095, 10.101, 21.374], [5.936, 10.047, 19.236], [7.252, 4.832, 19.687], [0.816, 6.754, 19.17], [0.848, 3.1, 21.367], [6.143, 1.351, 23.33], [3.377, 3.101, 21.567], [8.954, 8.353, 23.384], [4.849, 3.1, 22.957], [5.303, 4.678, 15.299], [7.512, 1.352, 21.859], [3.702, 1.352, 23.38], [4.954, 3.87, 10.643], [4.654, 4.853, 19.642], [7.514, 4.852, 21.857], [10.162, 1.171, 19.212], [5.675, 6.463, 19.32], [1.049, 10.175, 19.247], [0.846, 10.1, 21.368], [5.494, 1.289, 16.157], [0.846, 6.602, 21.368], [8.955, 4.854, 23.382], [8.425, 8.173, 18.032], [7.51, 8.353, 21.86], [2.264, 4.85, 21.852], [4.772, 1.258, 19.149], [5.498, 2.72, 14.785], [3.817, 1.263, 17.31], [10.22, 8.738, 18.732], [4.846, 10.101, 22.958], [8.32, 5.253, 15.835], [4.517, 6.61, 17.366], [1.571, 4.876, 19.485], [8.274, 4.805, 17.818], [2.263, 1.352, 21.851], [10.1, 6.602, 22.955], [2.227, 10.2, 17.605], [6.144, 4.851, 23.327], [7.216, 1.356, 19.788], [4.847, 6.6, 22.957], [6.098, 3.1, 21.373], [8.477, 1.572, 18.208], [7.042, 6.535, 17.789], [2.114, 8.36, 19.683], [3.702, 8.351, 23.379], [7.287, 8.331, 19.724], [0.894, 1.352, 23.323], [1.74, 2.492, 17.329], [1.532, 5.497, 15.129], [2.127, 1.394, 19.774], [0.948, 2.943, 19.136], [3.374, 10.102, 21.568], [8.623, 10.102, 21.571], [6.142, 8.351, 23.332], [9.213, 0.896, 16.485], [8.968, 10.347, 13.836], [8.945, 1.978, 13.024], [9.549, 6.314, 18.404], [4.302, 3.21, 17.702], [0.346, 9.588, 12.183], [6.402, 6.676, 15.714], [0.447, 1.605, 15.95], [9.989, 4.95, 14.473], [4.786, 9.834, 17.517], [3.305, 8.362, 15.628], [5.777, 8.67, 14.798], [1.776, 7.053, 17.442], [1.564, 7.413, 15.459], [3.347, 2.617, 15.168], [7.324, 10.334, 15.489], [10.203, 2.894, 14.715], [2.692, 1.565, 13.401], [3.342, 4.641, 16.424], [4.856, 2.352, 12.83]]}, "run_times": ["melt and quench of 2 cells with the learned potential PET-MAD, 64 runs (164 atoms): 2,374 to 6,176 s each on 4 vCPUs (AMD EPYC, Intel Xeon).", "r²SCAN relaxation, 128 runs (164 atoms): 116 to 1,543 s each on 16 vCPUs (AMD EPYC, Intel Xeon).", "HSE06 single point, 4 runs (164 atoms): 417 to 856 s each on 16 vCPUs (AMD EPYC, Intel Xeon)."]}